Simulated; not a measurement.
{"property": "capture of carriers at a defect's level", "host": "α-Al₂O₃", "formula": "Al2O3", "space_group": "R-3c", "defect": "La on a site of Al next to a vacancy of O", "symbol": "La_Al–v_O", "level": "(+1/0)", "series": ["Capture at the levels of La_Al–v_O in α-Al₂O₃", "Capture at the (+1/0) level of La_Al in α-Al₂O₃, alone and with a neighbouring defect", "Capture at the (+1/0) level of v_O in α-Al₂O₃, alone and with a neighbouring defect"], "method": "Every value is calculated by DFT, and not measured, in our plane-wave PAW DFT code. Each is under its method's name: the screened hybrid HSE06; DD-r²SCAN, which is r²SCAN with a share of 1/ε∞ = 0.322 of unscreened exact exchange; the middle-range hybrid HISS; or plain r²SCAN, whose gap is too narrow. The cell has 190 sites, on r²SCAN's lattice, with one mean-value k-point and smooth cutoffs centred on 510 eV (HSE06 and HISS) and 540 eV (DD-r²SCAN and r²SCAN). Each charge's start came from a search of many sites, shapes and spins in r²SCAN and HSE06, on an earlier build. HSE06 relaxed those starts. To find two states that a downhill path joins, one charge's structure is then given the other charge and relaxed. Each method relaxed both states at those spins, and followed each along the line through the minima, with closed shells kept unpolarised. Lower electronic states were searched for at both minima's structures, and not at the other points. The points take a looser SCF tolerance than the default, which moved a test's energy by under 0.2 meV. Where the carrier leaves its orbital on the defect, the difference of the two curves is extended as a straight line. Levels have Kumagai and Oba's correction (Phys. Rev. B 89, 195205), and count from that method's own band edges. The ions beyond the cell are added, as a second vibration that a point charge displaces, to the relaxation energies, Huang–Rhys factors, light, barriers and cross-sections. Cross-sections follow Alkauskas, Yan and Van de Walle (Phys. Rev. B 90, 075202), on each method's anharmonic curves. All take HSE06's electron–phonon coupling with the bands within 26 meV of the edge, uncorrected for the cell's charge, and a point charge's Sommerfeld factor at HSE06's harmonic mean mass. That analysis is by our own code. There is no spin–orbit coupling, dispersion term, vibrational entropy or narrowing of the gap by vibrations.", "lab_check": {"result": "This kind missed most of the marks that were set before it was compared with measurements. Only its levels passed. The figures are HSE06's, mostly for Si, Ge and GaN, and no gate oxide or silicon nitride was checked.", "levels": "Passed in HSE06 and DD-r²SCAN, and missed in the other two. 55 of 57 were found, and missed by 0.13 eV on average (10% of the gap), and by up to 0.67. DD-r²SCAN's missed by 0.13, HISS's by 0.18 and r²SCAN's by 0.28. Differences within a host missed by 0.14 eV, which is 90% of their mean size, though those over 0.2 eV had the right sign in 93% of pairs. The only three in oxides (Ga₂O₃ and ZnO) were all about 0.4 eV too shallow (34 to 71% of their depth). HSE06's gaps of GaN and AlN are 8% too narrow, and the other hybrids' 5 to 16% too wide. Oxides' gaps may be further off.", "relaxation_energies": "Missed. 20 were too large by 0.17 eV on average (53% of the measured mean), as an offset and not a factor, and the other hybrids' were larger still. In GaN about 0.07 eV of that comes from how the measured ones are defined. Changes within a host were good to 28%, and those over 0.1 eV had the right sign in 96% of pairs. Ten phonon energies were 37% too low, largely as they leave out the ions beyond the cell.", "light": "Missed. All 16 energies were too low, by 0.45 eV on average (17%; DD-r²SCAN's missed by 12% and HISS's by 11%) and by up to 1.3 in ZnO, though changes over 0.2 eV within a host all had the right sign. Ten widths in GaN were within 11% on average, but their order was unreliable.", "cross_sections": "Missed badly. 30 of 44 got a value. The 16 that release under three times their relaxation energy were off by a median factor of 10, and by up to 10⁵. The other 14 were off by a median factor of about 6,000, and by up to 10¹⁰ or more, nearly all too low, as were all 7 at attractive centres.", "barriers": "Missed. The cross-sections' own had a value for only 11, which missed by 0.02 eV on average, or as much as their size. Of the 16 classical barriers on the curves, 8 were under 0.1 eV, and the rest were 0.12 to 2.3 eV. So a high barrier or a small cross-section here doesn't show that the real capture is slow."}, "known_error": "A random sample, of 69 levels of 25 defects, was repeated in HSE06 in a cell about twice as large, at one k-point. In gaps over 2 eV the levels moved by 0.3% of the gap on average, the relaxation energies by 1.5% of their mean and the barriers by 5% of theirs. In narrower gaps those were 1.3%, 7% and 27%, the last mostly in a few cases. Cross-sections typically moved under twofold, but at worst by over 10⁵ (in Ge). By the later, fuller set of those repeats, about one in nine distances between the minima, and one in seven Huang–Rhys factors, moved by 10% or more. Searching 26 crossings in all coordinates changed their barriers by about 20% of their mean, and lowered 5 by over 0.1 eV. In a small cell, VASP's HSE06 repeated 172 sums of the two relaxation energies to 0.3% of their mean in the wider gaps, and to 0.5% in the narrower. In one more it ended in another electronic state, and was 55% higher. A barrier that rests on an extended curve is rough. Searching 61 defects again, with three times the random moves, found a lower state at 7 of their 183 stable charges (4%).", "definitions": "Q is the mass-weighted distance along the straight line from the higher charge's minimum (x = 0) to the lower's (x = 1). A charge's relaxation energy is its energy at the other's structure above its own minimum. Its phonon energy is from the cell's curvature along Q about that minimum, and its Huang–Rhys factor counts the phonons in its relaxation. A barrier on the curves is the least classical energy at which the two states meet, with the carrier at its band's edge. Tunnelling or a crossing off the line can make a real activation energy far lower, and a repulsive centre's field adds to it. Marcus's is (released − λ)²/4λ, for the mean relaxation energy λ, where the two are within twofold. A capture is inverted if it releases more than the final charge's relaxation energy. Light's energies are vertical ones, between the level and that band's edge. They're given where they lie in the gap and both charges keep the carrier on the defect, and don't show that it glows. A width is at half height, for a Gaussian. It takes one vibration along the line for all those in the cell, and so is narrower than they would give wherever soft and stiff ones both take part. A cross-section is for direct capture by many phonons alone, into one final structure, and is the coefficient over √(3kT/m), with the density-of-states mass. It leaves out capture through excited or hydrogen-like states, other vibrations, Auger capture and light, so a real one can be far larger. The carrier is taken to be in its band, though many oxides trap holes by themselves. A host's atom between the sites, with an empty site beside it, has sometimes just swung aside by about 1 Å, with its bonds whole. A small v is a vacancy.", "band_gap_eV": {"HSE06": 8.11, "DD-r²SCAN": 10.15, "HISS": 9.45, "r²SCAN": 7.15}, "level_above_valence_band_eV": {"HSE06": 4.69, "DD-r²SCAN": 5.91, "HISS": 5.43, "r²SCAN": 4.01}, "distance_between_the_minima_u½Å": {"HSE06": 2.01, "DD-r²SCAN": 1.98, "HISS": 2.0, "r²SCAN": 2.07}, "longest_move_of_an_atom_Å": {"HSE06": 0.18, "DD-r²SCAN": 0.18, "HISS": 0.18, "r²SCAN": 0.18}, "part_of_each_relaxation_energy_from_ions_beyond_the_cell_eV": 0.39, "states": [{"charge": 1, "net_spin_μB": 1, "structure_in_HSE06": "One La lies 0.60 Å from a 6-fold site of Al, with 10 O at 2.15 to 3.01 Å. A 4-fold site of O is empty, 1.45 Å from the La.", "relaxation_energy_eV": {"HSE06": 1.44, "DD-r²SCAN": 1.49, "HISS": 1.51, "r²SCAN": 1.41}, "phonon_energy_meV": {"HSE06": 46, "DD-r²SCAN": 48, "HISS": 48, "r²SCAN": 44}, "Huang_Rhys_factor": {"HSE06": 26.0, "DD-r²SCAN": 27.0, "HISS": 27.0, "r²SCAN": 27.0}}, {"charge": 0, "net_spin_μB": 0, "structure_in_HSE06": "One La lies 0.60 Å from a 6-fold site of Al, with 10 O at 2.16 to 3.01 Å.", "relaxation_energy_eV": {"HSE06": 1.4, "DD-r²SCAN": 1.45, "HISS": 1.47, "r²SCAN": 1.38}, "phonon_energy_meV": {"HSE06": 47, "DD-r²SCAN": 48, "HISS": 48, "r²SCAN": 45}, "Huang_Rhys_factor": {"HSE06": 25.0, "DD-r²SCAN": 25.0, "HISS": 26.0, "r²SCAN": 26.0}}], "electron_capture": {"reaction": "La_Al–v_O(+1) + e⁻ → La_Al–v_O(0)", "centre": "attractive", "energy_released_eV": {"HSE06": 3.42, "DD-r²SCAN": 4.24, "HISS": 4.01, "r²SCAN": 3.14}, "Marcus's_barrier_eV": {"HSE06": 0.71, "DD-r²SCAN": 1.31, "HISS": 1.07, "r²SCAN": 0.54}, "emitted_light_eV": {"HSE06": 2.02, "DD-r²SCAN": 2.79, "HISS": 2.54, "r²SCAN": 1.76}, "its_width_at_0_K_eV": {"HSE06": 0.69, "DD-r²SCAN": 0.71, "HISS": 0.71, "r²SCAN": 0.68}, "absorbed_light_that_frees_the_carrier_eV": {"HSE06": 4.86, "DD-r²SCAN": 5.73, "HISS": 5.52, "r²SCAN": 4.54}, "doubts_on_the_cross_section": "An attractive centre often captures much faster through its hydrogen-like states.", "direct_multiphonon_cross_section_at_300_K_cm²": {"HSE06": 2.8e-19, "DD-r²SCAN": 1.4e-23, "HISS": 5.4e-22, "r²SCAN": 5.5e-18}, "its_range_among_the_hybrids_in_decades": 4.3, "in_HSE06": {"coupling_eV_per_u½Å": 0.091, "coupling_taken_at": "La_Al–v_O(0)", "Sommerfeld_factor_at_300_K": 10.0, "coefficient_at_300_K_cm³_per_s": 5.2e-12, "cross_section_cm²": {"150 K": 1.4e-19, "450 K": 1e-18}, "its_activation_energy_near_300_K_eV": 0.06}}, "hole_capture": {"reaction": "La_Al–v_O(0) + h⁺ → La_Al–v_O(+1)", "centre": "neutral", "energy_released_eV": {"HSE06": 4.69, "DD-r²SCAN": 5.91, "HISS": 5.43, "r²SCAN": 4.01}, "barrier_on_the_curves_eV": {"DD-r²SCAN": "over 2.5", "HISS": "over 2.5"}, "Marcus's_barrier_eV": {"HSE06": 1.88, "DD-r²SCAN": "over 2.5", "HISS": "over 2.5", "r²SCAN": 1.23}, "emitted_light_eV": {"HSE06": 3.25, "DD-r²SCAN": 4.42, "HISS": 3.93, "r²SCAN": 2.61}, "its_width_at_0_K_eV": {"HSE06": 0.71, "DD-r²SCAN": 0.73, "HISS": 0.73, "r²SCAN": 0.7}, "absorbed_light_that_frees_the_carrier_eV": {"HSE06": 6.09, "DD-r²SCAN": 7.36, "HISS": 6.9, "r²SCAN": 5.39}, "doubts_on_the_cross_section": "In HSE06 the capture releases over three times its relaxation energy, where one vibration gives far too little, and other routes usually take over.", "direct_multiphonon_cross_section_at_300_K_cm²": {"HSE06": "under 1e-24", "DD-r²SCAN": "under 1e-24", "HISS": "under 1e-24", "r²SCAN": "under 1e-24"}, "in_HSE06": {"coupling_eV_per_u½Å": 0.005, "coupling_taken_at": "La_Al–v_O(+1)", "Sommerfeld_factor_at_300_K": 1.0}}, "agreement_between_methods": {"the_level_lies": {"in the gap's upper half": "HSE06, DD-r²SCAN, HISS and r²SCAN"}, "the_lower_barrier_on_the_curves_is": {"the electron's": "HSE06, DD-r²SCAN, HISS and r²SCAN"}, "the_electron's_capture_is": {"inverted": "HSE06, DD-r²SCAN, HISS and r²SCAN"}, "the_hole's_capture_is": {"inverted": "HSE06, DD-r²SCAN, HISS and r²SCAN"}, "range_of_λ_among_the_hybrids_as_percent_of_its_mean": 5}, "atoms_in_HSE06": {"orbital_that_takes_the_carrier": "By Löwdin's projections at x = 0.5 and one k-point, which can make like atoms differ, it has 30% on La1 (mostly d), 20% on Al1 (mostly p), 14% on Al2 (mostly p) and 8% on Al3 (mostly p), and 1% on the half of the atoms that is furthest from the defect.", "bonds_and_near_distances_that_change_most_Å_from_+1_to_0": ["Al3–Al1 3.856 → 3.561", "Al1–Al2 2.939 → 2.706", "Al3–Al2 2.852 → 2.679", "O9–Al1 1.822 → 1.932", "O7–La1 3.350 → 3.254", "O6–La1 3.005 → 2.924", "O3–La1 2.923 → 3.003", "Al2–O8 1.784 → 1.853", "O4–Al1 1.960 → 2.028"], "shortest_distances_between_a_vacancy's_neighbours_Å": ["Al–Al 2.85 → 2.68 (2.65 in the perfect crystal)", "Al–Al 2.94 → 2.71 (2.79 in the perfect crystal)", "Al–La 2.99 → 2.93 (3.22 in the perfect crystal)", "Al–La 2.96 → 2.95 (2.79 in the perfect crystal)", "Al–La 3.14 → 3.09 (3.50 in the perfect crystal)", "Al–Al 3.86 → 3.56 (3.50 in the perfect crystal)"], "columns": "atom | place at x = 0, in Å from the defect's middle | move to x = 1, in Å | moments at x = 0 and 1, in μB", "nearest_atoms": ["La1 | 0.40 0.58 -0.14 | 0.04 0.08 0.03 | 0.28 0.00", "Al1 | 0.56 -2.13 1.09 | -0.13 0.08 -0.09 | 0.20 0.00", "O1 | 2.53 0.69 0.16 | 0.04 0.00 0.01 | 0.01 0.00", "O2 | -0.39 2.57 0.17 | -0.04 0.05 0.00 | 0.01 0.00", "Al3 | -2.03 -0.62 -1.33 | 0.08 -0.02 0.09 | 0.07 0.00", "O3 | -2.51 0.64 0.11 | -0.05 0.03 0.01 | 0.02 0.00", "O5 | -0.94 -1.99 2.33 | -0.03 -0.03 0.05 | 0.05 0.00", "O6 | 1.41 2.13 2.22 | 0.00 0.01 -0.01 | 0.00 0.00", "O7 | 1.97 3.53 0.14 | 0.00 -0.01 0.00 | 0.00 0.00", "O8 | -3.54 -0.69 2.32 | 0.04 -0.01 -0.02 | 0.00 0.00", "O9 | 1.25 -3.26 2.35 | -0.01 0.04 -0.04 | 0.00 0.00"]}, "curves_in_HSE06": {"columns": "x | Q in u½Å | the cell's energy in eV above its own minimum, of La_Al–v_O(+1) | of La_Al–v_O(0). Brackets mark a point that the curve leaves out, as one charge's electrons are changing their state there or before it, and a dash one that wasn't obtained.", "points": ["-1.61 | -3.23 | 2.598 | (6.073)", "-1.17 | -2.37 | 1.398 | 4.439", "-0.77 | -1.54 | 0.598 | 3.023", "-0.37 | -0.74 | 0.139 | 1.854", "0.00 | 0.00 | 0.000 | 1.009", "0.25 | 0.50 | 0.064 | 0.574", "0.50 | 1.01 | 0.258 | 0.258", "0.75 | 1.51 | 0.584 | 0.065", "1.00 | 2.01 | 1.042 | 0.000", "1.37 | 2.75 | 1.961 | 0.145", "1.75 | 3.52 | 3.214 | 0.608", "2.13 | 4.28 | 4.780 | 1.409", "2.52 | 5.07 | 6.699 | 2.609"]}, "host_crystal": {"primitive_cell_Å": ["-4.7596 0.0000 0.0000", "2.3798 -4.1219 0.0000", "-2.3798 1.3740 4.3321"], "supercell_matrix": [[-2, -3, -1], [0, 2, -1], [3, 0, -1]], "nearest_image_Å": 12.7, "means_over_directions_in_r²SCAN": {"optical_permittivity": 3.1, "static_permittivity": 10.1, "mean_longitudinal_optical_phonon_meV": 108}, "masses_of_one_band_and_valley_in_HSE06": {"electron": {"density_of_states": 0.38, "harmonic_mean": 0.38}, "hole": {"density_of_states": 2.1, "harmonic_mean": 0.9}}}, "run_times": ["HSE06 relaxation and search for lower electronic states in our DFT code, 3 runs (189 atoms): 17 to 22 s each on one H100.", "HSE06 in our DFT code: both charges' relaxations, the points of both curves, and the searches for lower electronic states (189 atoms): 143 s on one H100.", "HSE06 relaxation of the perfect supercell, and band edges in the primitive cell, in our DFT code (190 atoms): 22 s on one H200.", "HSE06 electron–phonon couplings with the band edges in our DFT code (189 atoms): 171 s on one H100.", "DD-r²SCAN in our DFT code: both charges' relaxations, the points of both curves, and the searches for lower electronic states (189 atoms): 222 s on one H100.", "DD-r²SCAN relaxation of the perfect supercell, and band edges in the primitive cell, in our DFT code (190 atoms): 14 s on one H200.", "HISS in our DFT code: both charges' relaxations, the points of both curves, and the searches for lower electronic states (189 atoms): 185 s on one H100.", "HISS relaxation of the perfect supercell, and band edges in the primitive cell, in our DFT code (190 atoms): 28 s on one H200.", "r²SCAN in our DFT code: both charges' relaxations, the points of both curves, and the searches for lower electronic states (189 atoms): 636 s on 32 vCPUs (Intel Xeon 6975P-C).", "r²SCAN relaxation of the perfect supercell, and band edges in the primitive cell, in our DFT code (190 atoms): 12 s on 32 vCPUs (AMD EPYC)."]}